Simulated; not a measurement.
{"material": "amorphous Sm₀.₉Al₀.₁O₁.₀₉N₀.₂₇ on GaAs", "family": "amorphous insulators on silicon, germanium and other cubic channels", "design": {"channel": "GaAs", "host": "Sm", "guest": "Al", "share": 0.1, "nitrogen": 0.2}, "what": "band alignment of amorphous Sm₀.₉Al₀.₁O₁.₀₉N₀.₂₇ and GaAs(001), as the mean of 10 stacks", "method": "A stack is periodic, with two abrupt interfaces on GaAs(001), and has no native oxide, interlayer, hydrogen or fixed charge. Both of the channel's faces end in Ga. The insulator has just enough extra anions to take the electrons of the faces' cut bonds. The insulator was melted and quenched between the faces by the learned potential PET-MAD, with every mass set to 25 u, under restraints that keep the channel whole, its back bonds free of anions, the anions apart and the film unpolarised. Then r²SCAN relaxed it for up to about eight steps at one k-point, with the channel's inner planes held, and lined up the two sides by the potentials at their atoms. The insulator's edges are medians over 6 cells of the glass alone, which PET-MAD quenched and r²SCAN relaxed. They are from PBE0 with 1/ε∞ of exact exchange, in one snapshot of PET-MAD's zero-point and 300 K vibrations. The channel's edges are HSE06's at r²SCAN's lattice, with the valence edge raised as spin–orbit coupling raises r²SCAN's. The code is our DFT code, but for the channel's lattice and spin–orbit shift and the glass's ε∞, which are VASP's. The optical permittivity is from r²SCAN in VASP.", "check_against_measurements": {"summary": "This method failed its check, against internal photoemission from one group on 12 channels and photoemission from seven groups on silicon. Between channels, a change in the insulator's conduction edge over the channel's valence edge was 0.68 eV off (root mean square), where 0.5 was allowed and predicting no change gives 0.70. A change of insulator was 0.69 eV off for electrons, against 0.64, and 0.87 for holes, against 0.92. Without silica, both were about twice as far off as predicting no change. Against internal photoemission, the conduction edges of insulators other than silica lay 0.5 eV too low on silicon, on average, and 0.5 eV too high on germanium. Barriers for holes were 0.7 eV too high on average, and Al₂O₃'s and HfO₂'s on silicon 0.9 to 2.3 eV too high. Nine of the alloy channels weren't compared, SiGe among them. The channel's gap, which the barrier for electrons subtracts, is unchecked, as are the density, the permittivity and the bonds.", "properties": {}}, "known_limit": "Where our DFT code holds a lanthanide's 4f shell in the core, it uses pslibrary's PAW files with an added f projector. That projector was set by agreement with VASP, so a repeat in VASP isn't wholly independent.", "caveats": ["The potential feels no long-range field, and it sets where the ions near the interface end up, and so the interface's dipole. Melting eight pairs again in r²SCAN moved their mean barriers by up to 0.7 eV, and the standard errors leave that out.", "A stack has a gap if r²SCAN gives it over 0.3 eV at its one k-point. The others are averaged in, and the mean is unsound if they are the majority.", "The learned potential treated Sm as Y. DFT has Sm with its 4f shell in the core, so the edges leave out any 4f levels.", "By our own rule, a cell is partly crystallised if its cations' strongest Bragg peak is over half a perfect crystal's. Glassy ones have 0.15 to 0.4 of it, and some lie between.", "The hybrid's gaps of these glasses can miss those of real films by about 2 eV either way. Silica's is 9.9 eV against a measured 8.9 (Afanas'ev and Stesmans, 2000)."], "percent_of_stacks_with_a_gap": 90.0, "channel_gap_ev": 1.231, "values": {"electron_barrier_ev": 1.511, "hole_barrier_ev": 1.001, "insulator_gap_ev": 3.744, "density_g_cm3": 6.76, "optical_permittivity": 4.451}, "standard_errors_of_sampling": {"electron_barrier_ev": 0.115, "hole_barrier_ev": 0.124, "insulator_gap_ev": 0.067, "density_g_cm3": 0.053, "optical_permittivity": 0.034}, "standard_deviation_between_stacks_ev": 0.299, "with_the_glass_edges_from": {"r2scan": {"electron_barrier_ev": 1.037, "hole_barrier_ev": 0.336}, "hse06": {"electron_barrier_ev": 1.304, "hole_barrier_ev": 0.8}, "dielectric_dependent_pbe0_at_rest": {"electron_barrier_ev": 1.58, "hole_barrier_ev": 1.061}}, "partly_crystallised_but_counted_with_the_rest": {"stacks": "0 of 10", "cells_of_the_glass": "0 of 6"}, "definitions": "The barrier for holes is the channel's valence edge less the insulator's, and that for electrons is the insulator's conduction edge less the channel's. By our own rule, the glass's valence edge passes over one filled level for every 20 anions, which in oxides usually puts it 0.2 to 0.7 eV under the highest, and with nitrogen can put it further. Its conduction edge passes over up to as many empty levels that are spread over fewer than ten atoms.", "run_times": ["r²SCAN and HSE06 on the channel's crystal in our DFT code (8 atoms): 46 s on 16 vCPUs (Intel Xeon).", "melt, quench and vibrations of the glass with PET-MAD, 6 runs (97 atoms): 1,919 to 2,380 s each on 4 vCPUs (AMD EPYC).", "r²SCAN relaxation of the glass in our DFT code, 6 runs (97 atoms): 232 to 1,202 s each on 16 vCPUs (AMD EPYC, Intel Xeon).", "levels of the glass in our DFT code, once with HSE06 and twice with dielectric-dependent PBE0, 6 runs (97 atoms): 254 to 548 s each on 16 vCPUs (AMD EPYC, Intel Xeon).", "melt and quench of the insulator on the channel with PET-MAD, 10 runs (224 atoms): 637 to 1,278 s each on 16 vCPUs (AMD EPYC, Intel Xeon).", "r²SCAN relaxation of the stack in our DFT code, 10 runs (224 atoms): 346 to 1,030 s each on 16 vCPUs (AMD EPYC, Intel Xeon)."]}